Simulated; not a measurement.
{"formula": "HfZrCTe", "space_group": "P6_3mc", "property": "electric field gradients and quadrupole couplings", "method": {"name": "r²SCAN", "program": "dft", "known_error": "In our tests on 74 crystals, 83 quadrupole couplings of various elements lay typically 10% from the measured ones, and within 25% four times in five, though small ones can be far off."}, "notes": ["The gradients are for atoms at rest. Vzz is the tensor's principal value of largest size. A coupling is the size of eQVzz/h, for the isotope's tabulated quadrupole moment Q (Stone, IAEA, INDC(NDS)-0833, 2021).", "Spin–orbit coupling is left out, which can move the gradients at and beside Hf and Te. In our tests it moved some heavy elements' by next to nothing, and Bi's in Bi₂Se₃ by over half."], "caution": "Some of these results are doubtful; see the notes after them.", "structure": {"cell": {"a": 3.541, "c": 13.19}, "sites": [["Hf", "2b", "1/3", "2/3", 0], ["Zr", "2b", "1/3", "2/3", 0.324], ["C", "2a", 0, 0, 0.4159], ["Te", "2b", "1/3", "2/3", 0.6605]], "relaxed_in": "r²SCAN", "starting_structure": "a calculated one from the Open Quantum Materials Database"}, "values": {"sites": {"Hf": {"Vzz_1e21_V_per_m2": 8.3, "asymmetry": 0.0, "Vzz_axis": "along c", "isotope": "177Hf", "quadrupole_coupling_size_MHz": 677, "highest_NQR_line_MHz": 145}, "Zr": {"Vzz_1e21_V_per_m2": 3.01, "asymmetry": 0.0, "isotope": "91Zr", "quadrupole_coupling_size_MHz": 12.8, "highest_NQR_line_MHz": 3.84}, "C": {"Vzz_1e21_V_per_m2": 0.13, "asymmetry": 0.0}, "Te": {"Vzz_1e21_V_per_m2": 11.8, "asymmetry": 0.0}}}, "ground_state": {"method": "r²SCAN", "program": "dft", "energy_above_hull_meV_per_atom": 64, "magnetic_order": "none"}, "notes_on_the_results": {"notes": ["At Zr, C and Te, a coarser mesh of k-points may change the gradient by up to a quarter, or by 0.04 × 10²¹ V/m² where it is small."]}, "run_times": {"this_property": ["r²SCAN single point with electric field gradients (8 atoms, 3,703 k-points): 20 s on 16 vCPUs (AMD EPYC).", "r²SCAN single point with electric field gradients (8 atoms, 1,620 k-points): 42 s on 4 vCPUs (AMD EPYC).", "Together these used 8.1 vCPU-minutes."]}}